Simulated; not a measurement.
{"formula": "Sc8ZrN6", "space_group": "R-3", "property": "band gap", "method": {"name": "HSE06, without phonons or spin–orbit coupling", "program": "dft", "known_error": "In our tests HSE06 closed several narrow gaps, of up to 0.3 eV, and an optical one of 0.75 eV. A zero can also be false where the real crystal has a lower symmetry."}, "notes": ["The calculation keeps the crystal's symmetry, so it could miss a gap that needs orbitals or charges to order, or atoms to pair."], "values": {"band_gap_eV": 0.0}, "structure": {"cell": {"a": 5.575, "c": 23.778}, "sites": [["Sc", "6c", 0, 0, 0.3334], ["Sc", "18f", 0.0003, 0.3359, 0.8953], ["Zr", "3a", 0, 0, 0], ["N", "18f", 0.0001, 0.3338, 0.0566]], "relaxed_in": "r²SCAN", "starting_structure": "a calculated one from the Alexandria database"}, "ground_state": {"method": "r²SCAN", "program": "dft", "energy_above_hull_meV_per_atom": 30, "band_gap_eV": 0.0, "magnetic_order": "none"}, "run_times": {"this_property": ["HSE06 single point with band energies (15 atoms, 81 k-points, bands at 7 k-points): 3.5 min on 16 vCPUs (AMD EPYC)."]}}